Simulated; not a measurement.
{"material": "amorphous SiO₂/largely crystalline HfO₂ with an oxide layer of 50% Sm and 50% Ti", "family": "dipole layers between amorphous silica and largely crystalline hafnia", "design": {"dopant": "Ti", "codopant": "Sm", "share": 50}, "added_cations_1e14_per_cm2": {"Sm": 3.63, "Ti": 3.63}, "method": "Learned potentials made this structure. NEP89 quenched the two films, and PET-MAD relaxed them, and then, with every mass set to 25 u, melted the middle of the stack at 5000 K, held it at 3200 K for 4.5 ps, cooled it to 1400 K in 9 ps and then to 100 K, and relaxed it. r²SCAN in our DFT code at 500 eV (PAW, Γ point, dipole correction) then relaxed it for up to 12 steps, towards 0.12 eV/Å. Atoms tagged 0 stayed where the potentials put them, and those tagged 2 moved as one body. The undoped stacks' and crystalline oxides' values were calculated beforehand in our DFT code, with the same PAW files. A threshold shift is the vacuum step of a blank, which is the same stack with a layer of HfO₂, less this stack's. The learned potential is poor for open 4f shells, so it melted Y in place of Sm, and only the DFT relaxation tells the two apart. There Sm is trivalent, with its 4f electrons held in the core, so their levels are left out of the gap.", "check_against_measurements": "This method missed its check: for six elements, differences between mean shifts were 0.32 V off, where 0.25 was allowed and predicting no change gives 0.44. That supports a large change's direction, and not its size. The other quantities are unchecked. No measured shift was compared for Sm. Measured with Ti alone, in other stacks: about +0.25 V for 1 nm of its oxide (Maeng et al., Applied Physics Letters 96, 082905, 2010).", "limits": "There is no silicon channel, gate metal or fixed charge, and the layer was put at the interface by hand. The potentials have no explicit long-range electrostatics. PET-MAD's energies favour large dipoles more than r²SCAN's do, so it probably exaggerates differences between layers. The slab's free faces can set its gap. The melt's height is fixed by an assumed volume for each oxide, which the added thickness mostly repeats.", "note": "This is one small glass. Its step scatters from glass to glass by 0.6 to 1.2 V, depending on the layer, so only the mean of many is a prediction. A state's shares are as our DFT code divides it among the atoms, and another division would give other shares.", "caution": "Some of these results are doubtful; see the notes after them.", "zero_of_the_shifts": "The blank only adds HfO₂ to HfO₂, which should shift nothing, yet its vacuum step lies 0.26 ± 0.05 V from that of the stack with no layer, for an unknown cause. So the zero of these shifts is unsure by about that much, and those from the blank were mostly more negative than the measured ones. This layer's mean shift is negative from the blank and positive from the stack with no layer, so the calculation doesn't show which way it moves a threshold.", "threshold_shift_of_all_cells_V": {"mean": -0.202, "standard_error": 0.065, "cells": 126, "mean_from_the_stack_with_no_layer": 0.062}, "r2SCAN": {"vacuum_step_hafnia_less_silica_eV": -1.581, "slab_gap_eV": 3.666, "highest_filled_state_shares": {"O": 0.96, "Si": 0.01, "Hf": 0.01, "Ti": 0.01, "Sm": 0.0}, "lowest_empty_state_shares": {"O": 0.2, "Si": 0.01, "Hf": 0.01, "Ti": 0.76, "Sm": 0.01}, "threshold_shift_V": -0.241, "largest_force_left_eV_per_angstrom": 0.108, "dopants": {"Sm": {"effective_coordination_number": 5.66, "oxygen_bond_angstrom": 2.329, "share_of_its_oxygens_on_Si": 0.53, "share_of_its_oxygens_on_Hf": 0.37}, "Ti": {"effective_coordination_number": 4.26, "oxygen_bond_angstrom": 1.867, "share_of_its_oxygens_on_Si": 0.62, "share_of_its_oxygens_on_Hf": 0.12}}, "Si_O_Si_bridges": 39, "oxygens_on_one_Si": 18, "O_O_bonds": 0}, "structure_from_the_learned_potentials": {"cell_angstrom": [10.5, 10.5, 29.0], "elements": "O O Si O O O O O O Si Si Si Si O O Si O Si O O O Si Si O O Si O O Si O O O O Si O Si Si O O Si O O O O O O O O Si O O O Si O O O O Si Si Si Si O Si Si O O O O O Si O O Hf O O Hf O Hf Hf O O O Hf Hf O O Hf O Hf O Hf O O O Hf O Hf O O O O O Hf O O O O O O O O O O O O O O O O Hf O O Hf Hf O O O Hf O O Hf Hf O O O Hf O O Hf Hf O Hf Hf Hf O O Ti O O Sm O O O Sm Sm O O O Ti Ti O Sm O O Ti O", "tags": "1100100101001000111011101110101010011110011010010110010101100001001110102121212121212111222222121111122122221112111121111112112222112222122121221111111111111111111111", "positions_angstrom": [[10.286, 8.639, 12.302], [4.247, 8.566, 9.834], [0.344, 5.976, 6.134], [9.718, 9.804, 5.323], [6.304, 0.559, 12.178], [4.152, 6.838, 7.821], [7.251, 0.693, 5.207], [9.382, 4.221, 10.547], [0.529, 8.757, 7.441], [6.311, 1.115, 10.631], [0.458, 9.596, 8.813], [3.5, 6.407, 6.394], [6.09, 3.807, 11.446], [6.832, 5.11, 6.684], [0.654, 3.058, 7.866], [5.507, 4.121, 6.552], [7.013, 0.036, 9.652], [9.279, 8.341, 11.069], [7.783, 5.647, 8.999], [6.113, 8.684, 7.827], [2.83, 2.46, 8.969], [4.374, 2.876, 9.312], [8.336, 5.442, 10.495], [4.323, 5.068, 5.937], [7.821, 8.81, 11.59], [2.862, 8.667, 10.723], [5.744, 3.525, 13.0], [5.189, 3.599, 8.06], [1.237, 2.07, 8.977], [5.562, 2.706, 5.68], [6.998, 5.156, 11.368], [8.28, 10.356, 7.41], [10.43, 3.533, 12.858], [6.818, 10.139, 8.093], [4.544, 0.043, 5.291], [2.599, 9.995, 13.604], [3.887, 3.592, 16.57], [3.723, 7.707, 15.96], [9.685, 9.11, 9.699], [5.759, 1.071, 5.844], [3.595, 9.379, 7.441], [2.364, 7.188, 11.126], [4.887, 1.437, 9.924], [9.48, 6.137, 7.064], [4.542, 3.183, 15.166], [8.721, 3.647, 7.414], [3.735, 7.748, 5.432], [1.751, 9.317, 9.759], [0.486, 8.895, 5.807], [0.661, 2.332, 10.479], [9.186, 6.746, 10.877], [1.92, 6.02, 6.612], [4.563, 8.34, 8.245], [10.19, 8.187, 19.91], [1.916, 9.595, 5.362], [4.709, 3.91, 10.548], [0.292, 7.362, 5.238], [2.024, 5.91, 12.037], [7.575, 6.893, 14.622], [8.717, 0.44, 5.939], [3.476, 9.358, 5.813], [0.119, 4.393, 5.655], [10.071, 3.192, 6.649], [0.232, 3.697, 11.265], [9.642, 1.796, 5.937], [0.574, 0.648, 8.437], [9.948, 0.847, 16.309], [3.066, 9.526, 12.089], [5.014, 3.43, 17.774], [8.234, 5.179, 7.551], [6.992, 2.59, 10.794], [5.866, 0.78, 7.44], [6.659, 5.873, 22.266], [6.678, 5.702, 20.12], [4.91, 6.986, 21.976], [6.843, 7.021, 17.947], [6.658, 4.5, 23.739], [4.927, 4.593, 19.594], [1.412, 3.209, 23.367], [6.105, 8.723, 16.765], [3.161, 4.5, 23.737], [10.074, 0.286, 20.02], [8.41, 8.459, 23.362], [2.899, 1.644, 18.619], [1.413, 9.714, 21.78], [4.0, 10.116, 14.492], [8.235, 4.364, 19.69], [0.918, 2.697, 18.982], [3.159, 5.873, 22.264], [3.16, 9.75, 23.738], [10.16, 0.626, 22.262], [10.16, 4.502, 23.739], [3.16, 2.059, 23.793], [6.66, 7.309, 23.791], [1.501, 9.324, 19.547], [1.412, 4.464, 21.783], [10.196, 6.861, 18.377], [10.182, 5.388, 20.078], [1.394, 5.592, 18.073], [10.367, 6.621, 15.348], [4.777, 0.708, 18.332], [8.408, 4.464, 21.784], [8.41, 3.209, 23.366], [6.574, 8.425, 19.503], [10.16, 2.061, 23.791], [3.159, 7.308, 23.789], [4.91, 1.738, 21.976], [10.16, 7.312, 23.79], [8.61, 2.8, 18.474], [8.797, 0.506, 13.756], [8.44, 5.717, 18.239], [8.408, 9.714, 21.778], [8.18, 0.301, 18.188], [1.444, 0.275, 18.195], [6.669, 0.424, 20.137], [3.095, 0.245, 20.209], [8.41, 6.988, 21.975], [3.302, 3.216, 19.795], [3.497, 5.145, 16.325], [6.609, 1.761, 18.288], [3.434, 8.422, 19.123], [6.491, 3.22, 19.756], [10.074, 1.385, 18.217], [6.66, 0.623, 22.266], [6.698, 1.432, 16.267], [10.17, 3.748, 15.412], [10.159, 9.752, 23.732], [1.411, 8.459, 23.363], [4.91, 9.711, 21.781], [1.412, 1.74, 21.976], [8.407, 9.429, 19.658], [1.568, 4.429, 19.703], [4.911, 4.462, 21.781], [6.661, 2.059, 23.792], [6.661, 9.75, 23.737], [4.91, 8.457, 23.365], [1.294, 8.059, 17.907], [8.41, 1.74, 21.975], [3.16, 0.623, 22.267], [3.051, 6.856, 17.658], [1.41, 6.989, 21.974], [4.946, 9.682, 19.685], [10.159, 5.874, 22.267], [4.911, 3.208, 23.364], [5.988, 7.249, 14.137], [3.166, 5.712, 20.117], [10.037, 5.05, 14.302], [8.668, 8.26, 17.848], [6.478, 9.903, 14.474], [8.078, 10.093, 16.09], [4.976, 6.211, 18.234], [2.699, 2.557, 16.871], [8.308, 5.664, 13.851], [0.042, 1.791, 14.39], [5.544, 1.496, 14.304], [8.506, 8.276, 14.418], [1.462, 4.739, 11.071], [1.636, 8.816, 14.272], [5.096, 8.631, 15.258], [0.174, 7.838, 13.951], [3.257, 5.506, 12.95], [4.767, 5.214, 14.272], [0.75, 6.235, 13.068], [7.199, 6.353, 16.089], [7.622, 9.892, 13.031], [1.831, 0.887, 13.653]]}, "structure_after_r2SCAN": {"cell_angstrom": [10.5, 10.5, 29.0], "elements": "O O Si O O O O O O Si Si Si Si O O Si O Si O O O Si Si O O Si O O Si O O O O Si O Si Si O O Si O O O O O O O O Si O O O Si O O O O Si Si Si Si O Si Si O O O O O Si O O Hf O O Hf O Hf Hf O O O Hf Hf O O Hf O Hf O Hf O O O Hf O Hf O O O O O Hf O O O O O O O O O O O O O O O O Hf O O Hf Hf O O O Hf O O Hf Hf O O O Hf O O Hf Hf O Hf Hf Hf O O Ti O O Sm O O O Sm Sm O O O Ti Ti O Sm O O Ti O", "tags": "1100100101001000111011101110101010011110011010010110010101100001001110102121212121212111222222121111122122221112111121111112112222112222122121221111111111111111111111", "positions_angstrom": [[10.318, 8.576, 12.276], [4.249, 8.55, 9.832], [0.344, 5.976, 6.134], [9.718, 9.804, 5.323], [6.326, 0.541, 12.09], [4.152, 6.838, 7.821], [7.251, 0.693, 5.207], [9.351, 4.156, 10.512], [0.529, 8.757, 7.441], [6.319, 1.136, 10.564], [0.458, 9.596, 8.813], [3.5, 6.407, 6.394], [6.09, 3.812, 11.406], [6.832, 5.11, 6.684], [0.654, 3.058, 7.866], [5.507, 4.121, 6.552], [7.045, 0.041, 9.637], [9.319, 8.268, 11.039], [7.793, 5.667, 8.993], [6.113, 8.684, 7.827], [2.827, 2.454, 8.955], [4.365, 2.874, 9.295], [8.347, 5.413, 10.478], [4.323, 5.068, 5.937], [7.837, 8.715, 11.502], [2.85, 8.622, 10.685], [5.783, 3.492, 12.946], [5.189, 3.599, 8.06], [1.24, 2.062, 8.966], [5.562, 2.706, 5.68], [6.997, 5.161, 11.333], [8.28, 10.356, 7.41], [10.476, 3.527, 12.815], [6.818, 10.139, 8.093], [4.544, 0.043, 5.291], [2.636, 9.901, 13.592], [3.82, 3.387, 16.456], [3.85, 7.345, 15.674], [9.701, 9.074, 9.688], [5.759, 1.071, 5.844], [3.595, 9.379, 7.441], [2.286, 7.146, 10.989], [4.88, 1.426, 9.891], [9.48, 6.137, 7.064], [4.521, 3.131, 15.058], [8.721, 3.647, 7.414], [3.735, 7.748, 5.432], [1.76, 9.36, 9.765], [0.486, 8.895, 5.807], [0.665, 2.296, 10.475], [9.262, 6.672, 10.871], [1.92, 6.02, 6.612], [4.563, 8.34, 8.245], [10.219, 8.015, 19.658], [1.916, 9.595, 5.362], [4.694, 3.899, 10.532], [0.292, 7.362, 5.238], [2.015, 5.887, 11.946], [7.614, 6.766, 14.463], [8.717, 0.44, 5.939], [3.476, 9.358, 5.813], [0.119, 4.393, 5.655], [10.071, 3.192, 6.649], [0.22, 3.676, 11.215], [9.642, 1.796, 5.937], [0.574, 0.648, 8.437], [10.023, 0.739, 16.215], [3.088, 9.358, 12.113], [4.947, 3.224, 17.651], [8.234, 5.179, 7.551], [6.99, 2.608, 10.714], [5.866, 0.78, 7.44], [6.664, 5.667, 22.094], [6.684, 5.544, 19.939], [4.915, 6.78, 21.803], [6.834, 6.855, 17.803], [6.663, 4.294, 23.566], [4.925, 4.417, 19.423], [1.417, 3.003, 23.194], [6.056, 8.611, 16.678], [3.166, 4.294, 23.565], [10.091, 0.114, 19.894], [8.416, 8.254, 23.19], [2.93, 1.466, 18.48], [1.418, 9.509, 21.607], [4.01, 9.911, 14.51], [8.261, 4.236, 19.507], [0.964, 2.54, 18.824], [3.164, 5.667, 22.091], [3.165, 9.544, 23.566], [10.165, 0.42, 22.09], [10.165, 4.297, 23.567], [3.166, 1.853, 23.62], [6.666, 7.103, 23.619], [1.538, 9.128, 19.357], [1.417, 4.258, 21.61], [10.214, 6.711, 18.083], [10.175, 5.222, 19.898], [1.383, 5.45, 17.92], [10.414, 6.526, 15.382], [4.804, 0.528, 18.182], [8.414, 4.258, 21.611], [8.416, 3.003, 23.193], [6.607, 8.251, 19.35], [10.165, 1.855, 23.618], [3.164, 7.103, 23.616], [4.915, 1.532, 21.803], [10.165, 7.106, 23.618], [8.648, 2.66, 18.345], [8.832, 0.391, 13.641], [8.442, 5.573, 18.029], [8.414, 9.508, 21.606], [8.22, 0.17, 18.089], [1.462, 0.102, 18.065], [6.665, 0.242, 19.98], [3.117, 0.043, 20.039], [8.415, 6.783, 21.802], [3.297, 3.054, 19.646], [3.351, 4.92, 16.306], [6.632, 1.595, 18.173], [3.461, 8.238, 18.927], [6.51, 3.078, 19.583], [10.105, 1.243, 18.118], [6.665, 0.418, 22.093], [6.728, 1.322, 16.16], [10.261, 3.655, 15.39], [10.164, 9.546, 23.559], [1.416, 8.254, 23.19], [4.915, 9.505, 21.609], [1.417, 1.535, 21.803], [8.443, 9.246, 19.496], [1.562, 4.281, 19.538], [4.916, 4.256, 21.608], [6.666, 1.853, 23.619], [6.666, 9.544, 23.565], [4.916, 8.251, 23.192], [1.339, 7.917, 17.665], [8.415, 1.534, 21.802], [3.165, 0.418, 22.094], [3.052, 6.682, 17.45], [1.415, 6.783, 21.801], [4.968, 9.493, 19.508], [10.164, 5.669, 22.094], [4.916, 3.002, 23.192], [6.102, 7.208, 13.892], [3.172, 5.542, 19.944], [10.13, 4.965, 14.296], [8.65, 8.12, 17.643], [6.501, 9.757, 14.331], [8.158, 9.937, 15.953], [4.982, 6.034, 18.051], [2.69, 2.272, 16.675], [8.414, 5.54, 13.77], [0.16, 1.684, 14.278], [5.509, 1.419, 14.191], [8.588, 8.12, 14.34], [1.423, 4.731, 10.985], [1.537, 8.881, 14.302], [5.168, 8.479, 15.117], [0.161, 7.779, 13.935], [3.283, 5.484, 12.801], [4.747, 5.252, 14.287], [0.809, 6.207, 13.067], [7.085, 6.228, 15.898], [7.61, 9.848, 12.888], [2.089, 0.892, 13.554]]}, "notes_on_the_results": {"known_limit": "Where our DFT code holds a lanthanide's 4f shell in the core, it uses pslibrary's PAW files with an added f projector. That projector was set by agreement with VASP, so a repeat in VASP isn't wholly independent. "}, "run_times": ["melt and quench of 2 cells with the learned potential PET-MAD, 64 runs (166 atoms): 2,433 to 7,972 s each on 4 vCPUs (AMD EPYC, Intel Xeon).", "r²SCAN relaxation in our DFT code, 128 runs (166 atoms): 126 to 1,040 s each on 16 vCPUs (AMD EPYC, Intel Xeon).", "HSE06 single point in our DFT code, 4 runs (166 atoms): 474 to 921 s each on 16 vCPUs (AMD EPYC)."]}